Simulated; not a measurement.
{"formula": "HfZrAu2Ga2", "space_group": "P-6m2", "property": "Mössbauer parameters", "of": {"nucleus": "197Au"}, "method": {"name": "r²SCAN", "program": "dft", "known_error": "Those of linear gold(I) were 11 to 38% too small, and those of square-planar gold(III) up to 1.9 mm/s off, most of all where the measured one is near zero."}, "notes": ["Spin–orbit coupling is left out, which can move the gradients at and beside Hf and Au. In our tests it moved some heavy elements' by next to nothing, and Bi's in Bi₂Se₃ by over half.", "The line was fitted to shifts from −1.47 to +2.45 mm/s, so one outside that range may be further off."], "caution": "The crystal's structure or ground state is in some doubt; see the notes after the results.", "values": {"sites": {"Au": {"isomer_shift_mm_per_s": null, "quadrupole_splitting_mm_per_s": 0.83, "Vzz_1e21_V_per_m2": 7.81, "asymmetry": 0, "Vzz_axis": "along c"}}}, "structure": {"cell": {"a": 4.347, "c": 6.703}, "sites": [["Hf", "1a", 0, 0, 0], ["Zr", "1b", 0, 0, 0.5], ["Au", "2h", "1/3", "2/3", 0.2846], ["Ga", "2i", "2/3", "1/3", 0.2091]], "relaxed_in": "r²SCAN", "starting_structure": "a calculated one from the Open Quantum Materials Database"}, "ground_state": {"method": "r²SCAN", "program": "dft", "energy_above_hull_meV_per_atom": 24, "magnetic_order": "none"}, "notes_on_the_results": {"notes": ["The parameters are for atoms at rest. Velocities are for the γ ray of 77.3 keV. The splitting has the sign of eQVzz, for the ground level's tabulated quadrupole moment Q of +547 mb (Stone, IAEA, INDC(NDS)-0833, 2021).", "At Au the isomer shift comes out as +3.87 mm/s.", "By Löwdin's projections in the DFT code, Au's d orbitals hold 9.48 electrons, and dxy + dx²−y² − (dxz + dyz)/2 − dz² is −0.09, with z along the axis of Vzz. These counts move charge from anions to cations, so they compare only between sites with like neighbours, and to about 0.03 electron. A positive imbalance makes Vzz more positive, but uneven p orbitals, which aren't counted, often outweigh it.", "The isomer shift is against a source in Pt, from the density at the nucleus by a straight line that is fitted to the measured shifts of 12 sites. It misses those by nearly a fifth of their range, so the shift isn't given as a value.", "The remaining notes are on the crystal's structure and ground state.", "The crystal lies 24 meV per atom above another structure of this formula, one from OQMD in space group P-6m2 too but with its atoms arranged differently."]}, "run_times": {"this_property": ["r²SCAN single point with electric field gradients (6 atoms, 4,332 k-points): 56 s on 4 vCPUs (Intel Xeon).", "r²SCAN single point with electric field gradients on a coarser k-mesh as a check (6 atoms, 2,250 k-points): 44 s on 4 vCPUs (Intel Xeon).", "r²SCAN single point (6 atoms, 1,152 k-points): 30 s on 4 vCPUs (AMD EPYC).", "Together these used 8.7 vCPU-minutes."]}}